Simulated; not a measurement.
{"formula": "C16H14Cr2O4Se", "space_group": "C2/c", "property": "Bader charges", "method": {"name": "r²SCAN+rVV10, with Bader's analysis of the density", "program": "our DFT code", "known_error": "In our tests on over 100 crystals, our DFT code's and VASP's mean charges of an element differed by 0.01 e in the median, and by about 0.3 e at most, in perchlorates, where our DFT code's match a calculation with all the electrons."}, "notes": ["Sites are numbered by element in the order of the structure's list, and are given only where an element's atoms differ by 0.05 e or more.", "A Bader charge is not an oxidation state: in a salt it's usually smaller, and in an alloy it also counts how the atoms share the space.", "Our own script averages the atoms' charges, and gives any maximum of the density on a bond between two like atoms of a non-metal or metalloid to those atoms."], "caution": "The crystal's structure or ground state is in some doubt; see the notes after the results.", "structure": {"cell": {"a": 10.015, "b": 7.721, "c": 20.755, "beta": 103.24}, "sites": [["Cr", "8f", 0.0734, 0.0089, 0.1588], ["H", "8f", 0.0093, 0.3613, 0.0425], ["H", "8f", 0.0284, 0.1755, -0.005], ["H", "8f", 0.1533, 0.3404, 0.0079], ["H", "8f", 0.1644, 0.3746, 0.1713], ["H", "8f", 0.1538, 0.3598, 0.321], ["H", "8f", 0.1841, 0.3605, 0.7477], ["H", "8f", 0.2124, 0.0758, 0.5534], ["C", "8f", 0.0457, 0.2205, 0.6404], ["C", "8f", 0.0828, 0.2686, 0.0312], ["C", "8f", 0.094, 0.0586, 0.3955], ["C", "8f", 0.1605, 0.1794, 0.0921], ["C", "8f", 0.1951, 0.2487, 0.1573], ["C", "8f", 0.219, 0.0108, 0.0949], ["C", "8f", 0.2107, 0.5238, 0.8385], ["C", "8f", 0.2255, 0.376, 0.8002], ["O", "8f", 0.0366, 0.3664, 0.6272], ["O", "8f", 0.1974, 0.0946, 0.4308], ["Se", "4e", 0, 0.0102, 0.25]], "relaxed_in": "r²SCAN+rVV10", "starting_structure": "a measured one from the Crystallography Open Database"}, "values": {"mean_charges_e": {"Cr": 1.18, "H": 0.07, "C": 0.12, "O": -1.22, "Se": -0.48}, "charges_of_unlike_sites_e": {"H1": 0.05, "H2": 0.03, "H3": 0.05, "H4": 0.1, "H5": 0.09, "H6": 0.09, "H7": 0.11, "C1": 0.85, "C2": 0.01, "C3": 0.85, "C4": -0.1, "C5": -0.16, "C6": -0.16, "C7": -0.15, "C8": -0.16}, "mean_basin_volumes_Å3": {"Cr": 9.4, "H": 6.7, "C": 10.3, "O": 19.4, "Se": 32.0}}, "ground_state": {"method": "r²SCAN+rVV10", "program": "our DFT code", "energy_above_hull_meV_per_atom": 311, "magnetic_order": "none"}, "notes_on_the_results": {"notes": ["The remaining notes are on the crystal's structure and ground state.", "Its volume ends 10% smaller than in the measured structure from which it began. The calculation leaves out thermal and zero-point expansion.", "In our tests on crystals of molecules, so narrow a gap in r²SCAN+rVV10 was typically 25 to 40% narrower than HSE06's."]}, "run_times": {"this_property": ["Our DFT code, r²SCAN+rVV10 single point with Bader charges (74 atoms, 64 k-points): 59 s on 16 vCPUs (Intel Xeon)."]}}